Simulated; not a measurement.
{"formula": "Ba2YAlS5", "space_group": "Cmc2_1", "property": "relaxed structure and formation energy", "method": {"name": "r²SCAN+rVV10", "program": "dft", "known_error": "On compounds with a large volume per atom in our tests, it missed measured formation enthalpies by 0.06 eV per atom and volumes by 1.7% on average. Its competing phases and elements may have used one too. Put on one zero, their energies agreed within 0.13 meV per atom in nine of ten, but about one magnetic run in fifty ended in another state."}, "notes": ["A learned potential took the relaxation's first steps, and DFT finished it. No distortion of lower symmetry was looked for, except any that an order of spins or orbitals brings, so the crystal may be unstable against one.", "The hull is built from a list of measured and predicted phases of these elements, in the same method. Most of those were relaxed by a learned potential and then loosely by DFT, which in a few left the potential's cell as it was.", "In our tests the cohesive energies of 22 transition metals missed by 0.4 eV per atom on average, and a compound carries its elements' errors in proportion.", "A label such as Ba1 counts that element's sites, in the structure's order.", "The formation energy is relative to bcc Ba, hcp Y (ferromagnetic in r²SCAN+rVV10, unlike the real metal; the moments lower that metal by about 40 meV per Y atom), fcc Al and orthorhombic S₈.", "Our list of phases has no other structure of this formula, so none was compared.", "The gap in r²SCAN+rVV10 is typically 20 to 30% too narrow, by our tests."], "values": {"formation_energy_eV_per_atom": -2.19, "energy_above_hull_meV_per_atom": 24, "cohesive_energy_eV_per_atom": 5.29, "band_gap_eV": 2.43, "gap_is_direct": false, "least_direct_gap_eV": 2.57, "density_g_per_cm3": 3.91, "volume_Å3_per_atom": 25.97, "magnetic_order": "none", "dimensions_of_bonding": 3, "is_polar": true, "nearest_neighbours_Å": {"Al–S": 2.2, "Y–S": 2.62, "Ba–S": 3.1}, "neighbours": {"Ba1": "8 S at 3.10 to 3.57 Å", "Ba2": "8 S (7 at 3.11 to 3.47 and 1 at 3.95 Å) [1 more S at 4.29 Å]", "Y": "6 S at 2.62 to 2.90 Å [YS₆ octahedron, uneven bonds, angles 80 to 97°]", "Al": "4 S (1 at 2.20, 1 at 2.29 and 2 at 2.36 Å) [AlS₄ tetrahedron, angles 104 to 117°]", "S1": "2 Al at 2.36 Å (117° apart), 1 Y at 2.90 Å and 2 Ba at 3.57 and 3.95 Å", "S2": "2 Y at 2.69 Å (97° apart) and 3 Ba (2 at 3.19 and 1 at 3.21 Å)", "S3": "1 Al at 2.29 Å, 2 Y at 2.81 Å and 3 Ba (2 at 3.43 and 1 at 3.47 Å)", "S4": "1 Y at 2.62 Å and 4 Ba (2 at 3.10 and 2 at 3.11 Å)", "S5": "1 Al at 2.20 Å and 4 Ba (2 at 3.12 and 2 at 3.18 Å)"}, "shortest_distances_of_other_pairs_Å": {"Y–Al": 3.57, "Ba–Al": 3.88}, "lowest_mixture_of_other_formulas": [{"formula": "BaY2S4", "space_group": "Pnma", "share_of_atoms": 0.389, "formation_energy_eV_per_atom": -2.511, "structure_is_from": "the Materials Project"}, {"formula": "Ba2Al2S5", "space_group": "C2/c", "share_of_atoms": 0.333, "formation_energy_eV_per_atom": -1.918, "structure_is_by_analogy": true}, {"formula": "Ba5Al2S8", "space_group": "Cmce", "share_of_atoms": 0.278, "formation_energy_eV_per_atom": -2.154, "structure_is_by_analogy": true}], "energy_above_that_mixture_meV_per_atom": 24}, "structure": {"cell": {"a": 4.031, "b": 17.928, "c": 12.94}, "sites": [["Ba", "4a", 0, 0.1174, 0], ["Ba", "4a", 0, 0.1299, 0.3568], ["Y", "4a", 0, 0.2037, 0.6562], ["Al", "4a", 0, 0.4431, 0.258], ["S", "4a", 0, 0.042, 0.6654], ["S", "4a", 0, 0.2963, 0.0182], ["S", "4a", 0, 0.3196, 0.3042], ["S", "4a", 0, 0.349, 0.6761], ["S", "4a", 0, 0.498, 0.9069]], "relaxed_in": "r²SCAN+rVV10", "before_relaxation": {"source": "a calculated one from the Alexandria database", "space_group": "Cmc2_1", "cell": {"a": 4.059, "b": 18.229, "c": 13.121}, "sites": [["Ba", "4a", 0, 0.1188, 0], ["Ba", "4a", 0, 0.1285, 0.3565], ["Y", "4a", 0, 0.2039, 0.6553], ["Al", "4a", 0, 0.4407, 0.2581], ["S", "4a", 0, 0.0443, 0.666], ["S", "4a", 0, 0.2968, 0.0182], ["S", "4a", 0, 0.3187, 0.3027], ["S", "4a", 0, 0.3478, 0.6757], ["S", "4a", 0, 0.4998, 0.905]]}}, "notes_on_the_results": {"notes": ["Through its 8 S, Ba1 shares faces with 3 Ba, edges with 3 Ba, 3 Y and 2 Al, and corners with 4 Ba, 3 Y and 2 Al. Through its 8 S, Ba2 shares faces with 3 Ba, edges with 3 Ba, 3 Y and 2 Al, and corners with 4 Ba, 3 Y and 1 Al. Through its 6 S, Y shares edges with 6 Ba, 2 Y and 2 Al, and corners with 6 Ba. Through its 4 S, Al shares edges with 4 Ba and 2 Y, and corners with 3 Ba and 2 Al (Al–S–Al 117°).", "No moments survive from a start with parallel spins.", "The band gap is indirect, from Γ to the zone-boundary point k = (0, 1, 0). The least direct gap lies at a point near k = (0, 0.77, 0). Here k is in the reciprocal axes of the conventional cell."]}, "run_times": {"relaxation_and_ground_state": ["The learned potential PET-MAD, first guess at the structure, which DFT may not use (18 atoms): 12 s on 4 vCPUs (AMD EPYC).", "r²SCAN+rVV10 single point (18 atoms, 20 k-points, spin-polarised): 34 s on 4 vCPUs (AMD EPYC).", "r²SCAN+rVV10 single point (18 atoms, 120 k-points): 18 s on 16 vCPUs (AMD EPYC).", "r²SCAN+rVV10 relaxation (18 atoms, 20 k-points, 9 steps): 17 s on 16 vCPUs (Intel Xeon).", "r²SCAN+rVV10 single point with band energies (18 atoms, 20 k-points, bands at 48 k-points): 21 s on 16 vCPUs (AMD EPYC).", "r²SCAN+rVV10 single point with band energies, 2 runs (18 atoms, 20 k-points, bands at 8 k-points): 19 to 21 s each on 4 vCPUs (AMD EPYC).", "Together these used 21 vCPU-minutes."]}}